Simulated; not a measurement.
{"formula": "TmMoO4Cl", "space_group": "C2/m", "property": "lattice thermal conductivity", "of": {"temperature_K": 600}, "method": {"name": "the phonons' Boltzmann equation by relaxation times, with three-phonon and isotope scattering, and wave-like tunnelling between branches, on forces from r²SCAN", "program": "Our DFT code and phono3py 4.13, with our own scripts for the force constants", "known_error": "In our tests near 300 K, some in PBEsol, crystals that were too anharmonic for this method or had imaginary modes came out at 0.3 to 4 times the measured value."}, "notes": ["The crystal is taken as perfectly ordered, and any mixing of its elements on one kind of site, as in a solid solution, would usually lower the conductivity, and greatly if their masses differ widely.", "Wavevectors q are in the reciprocal axes of the conventional cell.", "Our tests of these vibrations against measurement had no crystal with a partly filled 4f shell in the core.", "The remaining notes are on the crystal's structure and ground state.", "Tm is calculated as trivalent, with its 4f electrons held in the core, so their moment and levels are left out. Its PAW file is pslibrary's, regenerated with an added f projector that was set by agreement with VASP.", "Tm's empty 4f level may really lie below the conduction band, and narrow the gap.", "The gap in r²SCAN is usually too narrow, unless a real 4f level lies inside it."], "caution": "Some of these results are doubtful; see the notes after them.", "structure": {"cell": {"a": 10.124, "b": 7.128, "c": 6.766, "beta": 107.53}, "sites": [["Tm", "4i", 0.2229, 0, 0.1105], ["Mo", "4i", 0.3626, 0, 0.7314], ["O", "4i", 0.2958, 0, 0.4626], ["O", "4i", 0.456, 0, 0.1973], ["O", "8j", 0.2013, 0.3081, 0.1541], ["Cl", "4i", 0.0091, 0, 0.7648]], "relaxed_in": "r²SCAN", "starting_structure": "a calculated one from the Materials Project"}, "values": {"conductivity_W_per_m_K": null}, "ground_state": {"method": "r²SCAN", "program": "our DFT code", "energy_above_hull_meV_per_atom": 0, "magnetic_order_without_4f_moments": "none"}, "notes_on_the_results": {"notes": ["The conductivity isn't settled, since the fitted force constants give imaginary phonons, among them one of 12i cm⁻¹ at q = (2/3, 0, −1/6) (in the Brillouin zone of C2/m), moving the atoms mostly along b, with 35% of its kinetic energy on Tm, 31% on Mo and 30% on O (12% on O3 and 12% on O1), so the crystal may be unstable at 0 K in this method, though the error from the fit or the k-points can be as large in a soft mode.", "With the imaginary modes simply left out, phono3py gives 1.4 W/(m K) at 600 K, as a mean over directions, with principal values from 1.1 to 1.7. That is by relaxation times and tunnelling, and without four-phonon scattering. It may be far off, and counts as no value. In our test in DFT, five real crystals with modes of up to 110i cm⁻¹ came out at 0.3 to 1.9 times their measured conductivities.", "The 4f levels that are held in the core, which scatter phonons in a real crystal, are left out. An element's sites are numbered in the order in which the structure lists them.", "A separate calculation of its harmonic spectrum, by frozen waves, found no imaginary mode at its own wavevectors."]}, "run_times": {"this_property": ["Drawing of randomly displaced supercells: 2 s on 4 vCPUs (AMD EPYC).", "Our DFT code, r²SCAN single point, 56 runs: from 9 s (70 atoms, 4 k-points) to 26 s (70 atoms, 9 k-points) on 16 vCPUs (AMD EPYC), summing to 11 min.", "Our DFT code, r²SCAN single point, 48 runs: from 16 s (42 atoms, 4 k-points) to 30 s (42 atoms, 2×2×2 k-mesh) on 4 vCPUs (AMD EPYC), summing to 19 min.", "Our DFT code, r²SCAN DFPT permittivity and Born charges with their ground state (14 atoms, 48 k-points): 75 s on 16 vCPUs (AMD EPYC).", "phono3py, harmonic phonons, after a fit of force constants to given forces (14 atoms, 630 q-points): 68 s on 16 vCPUs (Intel Xeon).", "phono3py, phonon Boltzmann transport by relaxation times with three-phonon scattering, after a fit of force constants to given forces (14 atoms, 630 q-points): 5.0 min on 16 vCPUs (AMD EPYC).", "Together these used 6.3 vCPU-hours."]}}